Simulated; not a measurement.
{"formula": "Ca2Ti2SnO8", "space_group": "C2/m", "property": "Seebeck coefficient against doping and temperature", "of": {"carriers": "holes"}, "method": {"name": "Boltzmann equation at a constant relaxation time, on r²SCAN's bands with spin–orbit coupling", "program": "The DFT code and BoltzTraP2 26.3.1", "known_error": "In our only tests with gaps over 1 eV in r²SCAN, on three oxides and TiCoSb, whose gaps reach 2.2 eV, it fell short of all 14 measured coefficients, typically by a third."}, "notes": ["BoltzTraP2 interpolated the bands from 315 k-points that symmetry leaves distinct, and misses further points near the edges by about 1 meV.", "Each mass is that of one parabolic band with as many holes and the same conductivity or Seebeck coefficient.", "The values without an axis are for grains of all orientations side by side. In so low a symmetry the axes are the conductivity's principal ones, which are found anew at each doping and temperature.", "While one sign of carrier conducts, the coefficient depends on how the relaxation time changes with energy, and not on its length. The second set of values has scattering in proportion to the density of states, which in doped crystals missed measurements by more, nearly always falling short, and sometimes had the wrong sign.", "Doping only moves the Fermi level in the static crystal's bands, which is crude at 10²¹ per cm³. Phonon drag and polarons are left out, and whether the crystal can be so doped or so heated isn't calculated.", "The remaining notes are on the crystal's structure and ground state.", "In a wide-gap oxide of Ti, V, Nb, Ta, Mo or W, the gap in r²SCAN is typically 0 to 15% below the measured edge of absorption, by our tests."], "caution": "Some of these results are doubtful; see the notes after them.", "structure": {"cell": {"a": 11.261, "b": 6.097, "c": 5.239, "beta": 111.3}, "sites": [["Ca", "4i", 0.2757, 0, 0.3326], ["Ti", "4g", 0, 0.269, 0], ["Sn", "2c", 0, 0, 0.5], ["O", "4i", 0.1008, 0, 0.9163], ["O", "4i", 0.3989, 0, 0.0527], ["O", "8j", 0.1064, 0.2267, 0.3835]], "relaxed_in": "r²SCAN", "starting_structure": "a calculated one from the Open Quantum Materials Database"}, "values": {"net_doping_per_cm3": [1e+18, 1e+19, 1e+20, 1e+21], "seebeck_coefficient_microvolt_per_K": {"300 K": [768, 570, 372, 184], "600 K": [842, 644, 446, 249], "900 K": [876, 678, 480, 282]}, "seebeck_coefficient_with_scattering_by_density_of_states_microvolt_per_K": {"300 K": [705, 507, 312, 138], "600 K": [803, 605, 407, 215], "900 K": [850, 652, 454, 258]}, "seebeck_coefficient_by_axis_microvolt_per_K": {"best conducting": {"300 K": [768, 570, 372, 178], "600 K": [826, 627, 429, 231], "900 K": [857, 658, 460, 261]}, "second": {"300 K": [772, 574, 378, 198], "600 K": [871, 673, 475, 280], "900 K": [903, 704, 506, 308]}, "third": {"300 K": [762, 564, 368, 191], "600 K": [856, 658, 460, 265], "900 K": [892, 694, 496, 298]}}, "conductivity_over_relaxation_time_1e18_per_ohm_m_s": {"300 K": [0.0067, 0.067, 0.66, 6.1], "600 K": [0.005, 0.05, 0.49, 4.7], "900 K": [0.004, 0.04, 0.4, 3.8]}, "conductivity_over_relaxation_time_by_axis_1e18_per_ohm_m_s": {"best conducting": {"300 K": [0.012, 0.12, 1.2, 12], "600 K": [0.0086, 0.086, 0.86, 8.1], "900 K": [0.0063, 0.063, 0.63, 6.0]}, "second": {"300 K": [0.0042, 0.042, 0.42, 3.8], "600 K": [0.0036, 0.036, 0.36, 3.6], "900 K": [0.0033, 0.033, 0.33, 3.3]}, "third": {"300 K": [0.0033, 0.033, 0.33, 2.9], "600 K": [0.0026, 0.026, 0.26, 2.5], "900 K": [0.0023, 0.023, 0.22, 2.2]}}, "fermi_level_below_the_valence_band_top_eV": {"300 K": [-0.17, -0.11, -0.05, 0.02], "600 K": [-0.4, -0.28, -0.16, -0.03], "900 K": [-0.64, -0.47, -0.29, -0.1]}, "conductivity_mass_in_electron_masses": {"300 K": [4.2, 4.2, 4.3, 4.6], "600 K": [5.7, 5.7, 5.7, 6.0], "900 K": [7.1, 7.1, 7.1, 7.3]}, "seebeck_mass_in_electron_masses": {"300 K": [8.4, 8.4, 8.4, 8.4], "600 K": [7.4, 7.4, 7.4, 7.3], "900 K": [6.5, 6.5, 6.5, 6.3]}, "highest_power_factor_over_relaxation_time_1e10_W_per_m_K2_s": {"300 K": 21, "600 K": 29, "900 K": 30}, "doping_at_that_power_factor_per_cm3": {"300 K": 1e+21, "600 K": 1e+21, "900 K": 1e+21}, "seebeck_coefficient_at_that_power_factor_microvolt_per_K": {"300 K": 184, "600 K": 249, "900 K": 282}, "gap_of_these_bands_eV": 3.45}, "ground_state": {"method": "r²SCAN", "program": "dft", "energy_above_hull_meV_per_atom": 41, "magnetic_order": "none"}, "notes_on_the_results": {"notes": ["The bands have a gap of 3.45 eV, against a gap of 3.45 eV without spin–orbit coupling.", "Within 0.3 eV of their top, the valence bands have maxima at a point near k = (0.07, 0.49, 0.12) (4 valleys), at the zone-boundary point k = (1, 0, −0.5) (one valley, 0.07 eV lower), at a point near k = (0.29, 0.38, −0.32) (4 valleys, 0.11 eV lower), at a point near k = (0.81, 0, 0.17) (2 valleys, 0.22 eV lower) and further off at other points. Here k is in the reciprocal axes of the conventional cell. Valleys with a barrier of under 15 meV between them count as one.", "The highest power factor is sought among the dopings of 10¹⁷ to 10²¹ per cm³ that give the coefficient the carriers' own sign, and leave the Fermi level within 0.5 eV of the gap. At 300, 600 and 900 K it is still rising at one of those limits."]}, "run_times": {"this_property": ["r²SCAN+SOC single point with band energies, 2 runs (13 atoms, 60 k-points): 32 s (bands at 67 k-points) and 1.7 min (bands at 288 k-points) on 16 vCPUs (Intel Xeon).", "BoltzTraP2, band interpolation and Boltzmann transport (13 atoms, 16 bands, 315 irreducible k-points): 9 s on 4 vCPUs (Intel Xeon).", "BoltzTraP2, band interpolation and search for valleys (13 atoms, 16 bands, 315 irreducible k-points): 3 s on 4 vCPUs (Intel Xeon).", "Together these used 37 vCPU-minutes."]}}